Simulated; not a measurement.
{"formula": "Sr2Cu2O5", "space_group": "Pbam", "property": "dilute substitutional solute", "of": {"solute": "Si"}, "method": {"name": "r²SCAN supercell, relaxed in a fixed cell and corrected for its strain", "program": "dft", "known_error": "In pure non-magnetic metals, plain r²SCAN missed 22 measured heats of solution by 0.13 eV on average and up to 0.5, 32 changes of volume by 0.6 Å³ and up to 3.8, with transition metals' the worst, and 18 bindings with a vacancy by 0.07 eV and up to 0.2, and all three heats at saturation were 0.3 to 0.7 eV too high; no compound was checked."}, "notes": ["One atom of Si took the place of one of Cu or O or Sr in a supercell of 108 atoms that repeats every 11.0 Å, and the atoms were relaxed in the fixed cell. Each of five unlike sites was calculated.", "An element's sites are numbered in the order in which the structure lists them."], "caution": "The crystal's structure or ground state is in some doubt; see the notes after the results.", "structure": {"cell": {"a": 5.481, "b": 10.898, "c": 3.695}, "sites": [["Sr", "4g", 0.2168, 0.1348, 0], ["Cu", "4h", 0.2436, 0.3783, 0.5], ["O", "2b", 0, 0, 0.5], ["O", "4g", 0.2022, 0.4027, 0], ["O", "4h", 0.0105, 0.732, 0.5]], "relaxed_in": "r²SCAN", "starting_structure": "a calculated one from the Materials Project"}, "values": {"replaces": "Cu", "heat_of_solution_from_its_element_eV": -8.16, "chemical_potential_of_the_replaced_atom_for_that_heat_from_its_element_eV": -0.94, "heat_of_solution_at_saturation_eV": 1.18, "change_of_volume_Å3_per_solute_atom": 8.6}, "ground_state": {"method": "r²SCAN", "program": "dft", "energy_above_hull_meV_per_atom": 55, "magnetic_order": "none"}, "notes_on_the_results": {"notes": ["Its heat of solution on Cu is −8.16 eV, counted from Si (space group Fd-3m), so dissolving it gives off heat. By these energies the host lies above a mixture of other phases, and so can't grow in equilibrium. The conditions that those would set stand in for its growth, and of them the one that needs the least of its gas is taken, with a chemical potential, counted from the element at 0 K, of −0.94 eV for Cu, in equilibrium with solid SrCu₂O₄ (structure by analogy), solid Sr₄Cu₂O₇ from the Materials Project and solid Sr₂CuO₃ from the Materials Project. Those conditions are richer in its gas than 1 bar at 1000 K, so that limit isn't kept here. The heat would be −5.84 eV on O3, −5.32 eV on Sr, −4.23 eV on O2 and 0.25 eV on O1. At saturation the heat on Cu is 1.18 eV, with chemical potentials, counted from the elements at 0 K, of −9.34 eV for Si and −0.94 eV for Cu, in equilibrium with solid Sr₄Cu₂O₇ from the Materials Project, solid Sr₂CuO₃ from the Materials Project and solid Sr₂SiO₄ from the Materials Project. The higher the heat at saturation, the less dissolves. The host lies 55 meV per atom above its competing phases of other formulas, and is taken as level with them for the chemical potentials, which is a convention: setting them by the host and some of those phases could move a heat by many times that much.", "With the Si on Cu, relaxing moves the nearest atoms: 5 O by between 0.43 Å inwards and 0.23 Å outwards. The Si ends 0.37 Å off the site, and as nearest neighbours has 5 O at 1.62 to 2.40 Å. By the cell's stress and the host's bulk modulus, each atom of Si would swell the crystal by 8.6 Å³, or 70% of a mean atom's volume. For the fixed cell's strain, 0.02 eV has been taken off its energy there. For a large misfit, larger cells changed the heats by up to 0.2 eV in our three tests, and may change them by more. One Sr lies 8.1 Å away, about as far as the supercell reaches, yet its bond to one O, which is 6.5 Å from the defect, goes from 2.92 to 2.82 Å. So the distortion may be that of the defect and its copies together, and a lone one's may differ. The Si itself has next to no moment. The cell has a net moment of 1.19 μB. The host's largest moments, up to 0.50 μB, are on 1 O at 1.9 Å from the solute's site. The heat is that of this magnetic state, though a real metal may screen such moments, and the functional may overstate them.", "On O3 the Si would change the volume by +30.0 Å³, ends 1.37 Å off the site, and has 4 O at 1.61 to 1.65 Å. On Sr it would change the volume by −1.6 Å³, ends 0.70 Å off the site, and has 5 O at 1.71 to 1.83 Å. On O2 it would change the volume by +20.0 Å³, ends 0.81 Å off the site, and has 3 O at 1.62 to 1.64 Å. On O1 it would change the volume by +27.0 Å³, ends 0.75 Å off the site, and has 2 O at 1.63 Å.", "No site between the atoms was calculated. Each cell was relaxed again after the Si had been pushed 0.3 Å off its place, so that no symmetry could hold it. That lowered the cell's energy by 0.13 eV for the lone Si on Cu, 0.19 eV for the lone Si on O3 and 2.96 eV for the lone Si on O1, and the results above are for those forms. A lower form may still have been missed. Zero-point motion and the entropy of vibrations are left out.", "The remaining notes are on the crystal's structure and ground state.", "Learned potentials relaxed some other structures of this formula and put them higher, and DFT didn't calculate them, so one may still be lower.", "By the formula's charges, there are holes on its Cu or its anions, which r²SCAN may spread too far. So the real crystal may have moments or a gap, as most other salts with such holes do in our calculations."]}, "run_times": {"this_property": ["Choice of a supercell: 2 s on 16 vCPUs (AMD EPYC).", "r²SCAN single point (18 atoms, 864 k-points): 19 s on 16 vCPUs (AMD EPYC).", "r²SCAN single point, 14 runs: from 19 s (18 atoms, 864 k-points) to 19 min (108 atoms, 144 k-points, spin-polarised) on 16 vCPUs, summing to 87 min.", "r²SCAN single point, 4 runs (108 atoms, 144 k-points, spin-polarised): 11 to 22 min each on 32 vCPUs, summing to 63 min.", "r²SCAN relaxation in a fixed cell, 22 runs (108 atoms, 3×3×3 k-mesh): from 91 s (6 steps) to 22 min (spin-polarised, 15 steps) on 16 vCPUs, summing to 2.1 h.", "Together these used 91 vCPU-hours.", "Its runs, timed or not, include those on the perfect crystal, but not any shared ones behind its elements' energies and its competing phases."]}}